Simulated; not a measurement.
{"formula": "NaZn2GaBr6", "space_group": "C2/c", "property": "Bader charges", "method": {"name": "r²SCAN+rVV10, with Bader's analysis of the density", "program": "our DFT code", "known_error": "In our tests on over 100 crystals, our DFT code's and VASP's mean charges of an element differed by 0.01 e in the median, and by about 0.3 e at most, in perchlorates, where our DFT code's match a calculation with all the electrons."}, "notes": ["A Bader charge is not an oxidation state: in a salt it's usually smaller, and in an alloy it also counts how the atoms share the space.", "Our own script averages the atoms' charges, and gives any maximum of the density on a bond between two like atoms of a non-metal or metalloid to those atoms.", "The remaining notes are on the crystal's structure and ground state.", "The gap of a halide in r²SCAN+rVV10 is typically 25 to 35% too narrow, by our tests."], "values": {"mean_charges_e": {"Na": 0.88, "Zn": 1.04, "Ga": 0.68, "Br": -0.61}, "mean_basin_volumes_Å3": {"Na": 9.8, "Zn": 14.0, "Ga": 23.3, "Br": 39.5}}, "structure": {"cell": {"a": 13.573, "b": 12.906, "c": 6.916, "beta": 99.25}, "sites": [["Na", "4e", 0, 0.2238, 0.25], ["Zn", "8f", 0.1967, 0.0867, 0.7886], ["Ga", "4e", 0, 0.5981, 0.25], ["Br", "8f", 0.1258, 0.4042, 0.159], ["Br", "8f", 0.1278, 0.2368, 0.6238], ["Br", "8f", 0.137, 0.0705, 0.1058]], "relaxed_in": "r²SCAN+rVV10", "starting_structure": "a calculated one from the Alexandria database"}, "ground_state": {"method": "r²SCAN+rVV10", "program": "our DFT code", "energy_above_hull_meV_per_atom": 71, "magnetic_order": "none"}, "run_times": {"this_property": ["Our DFT code, r²SCAN+rVV10 single point with Bader charges (20 atoms, 75 k-points): 19 s on 16 vCPUs (Intel Xeon)."]}}